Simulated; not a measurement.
{"formula": "SrMoF6", "space_group": "R-3", "property": "lattice thermal conductivity", "of": {"temperature_K": 300}, "method": {"name": "the phonons' Boltzmann equation with three-phonon, four-phonon and isotope scattering but none by spins, and wave-like tunnelling between branches, on forces from r²SCAN+U", "program": "The DFT code, phono3py 4.13 and FourPhonon 1.3, with our own scripts for the force constants", "known_error": "Our test against measurement left out runs that failed such a check."}, "notes": ["The crystal is taken as perfectly ordered, and any mixing of its elements on one kind of site, as in a solid solution, would usually lower the conductivity, and greatly if their masses differ widely.", "The forces are those of the ferromagnetic state that was calculated, at 0 K. Heat that the spins carry is left out, and so is their scattering of phonons. That scattering would lower the lattice's part, above all where the spins are disordered. In our test at 300 K, MnF₂, MnO and MnTe, and NiO and Fe₂O₃ with a U, came out at 0.7 to 1.4 times their measured conductivities, but Cr₂O₃ at 3.4 times.", "Wavevectors q are in the reciprocal axes of the conventional cell.", "The remaining notes are on the crystal's structure and ground state.", "The gap in r²SCAN+U may be too narrow, but a U on Mo or W can also open a gap in a crystal that is really a metal.", "r²SCAN+U can choose the wrong magnetic order, or give one to a crystal that really has none."], "caution": "Some of these results are doubtful; see the notes after them.", "values": {"conductivity_W_per_m_K": null}, "structure": {"cell": {"a": 5.499, "c": 15.843}, "sites": [["Sr", "3a", 0, 0, 0], ["Mo", "3b", 0, 0, 0.5], ["F", "18f", 0.043, 0.3871, 0.2415]], "relaxed_in": "r²SCAN+U (U = 2.7 eV on Mo)", "starting_structure": "a guess, made by putting other elements into another crystal's structure, and relaxing or resizing it with learned potentials"}, "ground_state": {"method": "r²SCAN+U", "program": "dft", "energy_above_hull_meV_per_atom": 6, "magnetic_order": "ferromagnetic", "kind_of_order_is_decided_in_this_method": false}, "notes_on_the_results": {"notes": ["Those differ slightly, which adds to the error of any difference between the runs, and can by itself fail a check.", "The conductivity isn't settled, since the fitted force constants miss the cubic forces by 36.6%, where the limit is 25%. That is a failure of the fit, which in a magnet or a metal can come of the electrons changing their state as the atoms move.", "Its phonons' widths are on average 23.8% of their frequencies, counting none as over 100%, where we trust this perturbation theory only up to 8%. Without four-phonon scattering, whose calculated rates are unsure once they are so high, the mean width would be 15.3%. The solution itself came to 0.82 W/(m K), as a mean over directions. That and the figures below may be far off, and count as no values. In our tests, crystals that were too anharmonic mostly came out at 0.4 to 0.9 times their measured conductivities, but CuI at 4 times. The force constants were fitted to the forces in 170 randomly displaced supercells, with Born charges found by perturbation theory with PBEsol+U, on the crystal as relaxed in that, with a U of 4.38 eV on Mo.", "By direction, the solution came to 0.78 W/(m K) in the plane of a and b, and 0.90 along c.", "The heat capacity is 2.08 MJ/(m³ K). In displacements as large as classical thermal motion's, the cubic forces are 25% of the harmonic ones. The strongest bonds set that figure, which says little of a loosely held atom. Over all the modes, most of which carry little heat, the phonons' widths are on average 23.8% of their frequencies, and would be 15.3% without four-phonon scattering. Four-phonon collisions make 35% of the scattering of those that carry the heat.", "Half of the heat is carried by phonons below 84 cm⁻¹, and nine tenths below 510, in a spectrum that reaches 650 and whose widest gap runs from 428 to 501. Half is carried by free paths of over 0.42 nm, in modes that hold 6.8% of the heat capacity. Half is carried by phonons that are faster than 1.7 km/s, and half by those that live longer than 0.28 ps. These medians follow whichever modes still carry the heat, so more scattering can raise them.", "By frequency, in steps of 100 cm⁻¹ from zero, the shares of the heat are 55, 18, 11, 4, 1 and 7%, with 3% above 600. By branch, counted from the lowest at each wavevector, the first 6 carry 11, 24, 13, 2, 2 and 8%, and the other 18 together 41%.", "These are the 8 modes with the largest shares of the heat on this mesh of 1,089 wavevectors, each with its number of equivalent wavevectors, its frequency, speed and lifetime, and their joint share: branch 2 at q = (0, 1/11, 1/3), ×6, 14 cm⁻¹, 2.5 km/s, 3.4 ps, 3.0%; branch 2 at q = (1/11, 0, 0), ×6, 11 cm⁻¹, 2.4 km/s, 3.1 ps, 2.6%; branch 3 at q = (1/11, 0, 0), ×6, 17 cm⁻¹, 2.8 km/s, 2.0 ps, 2.3%; branch 3 at q = (0, 0, 1/3), ×2, 18 cm⁻¹, 2.7 km/s, 4.6 ps, 2.0%; branch 3 at q = (1/11, 0, 1/3), ×6, 26 cm⁻¹, 3.0 km/s, 1.3 ps, 1.6%; branch 2 at q = (2/11, −1/11, 1/3), ×6, 25 cm⁻¹, 2.9 km/s, 1.5 ps, 1.3%; branch 2 at q = (1/11, 0, 1/3), ×6, 21 cm⁻¹, 2.9 km/s, 1.0 ps, 1.2%; branch 3 at q = (0, 1/11, 1/3), ×6, 30 cm⁻¹, 2.9 km/s, 0.91 ps, 1.1%. The modes nearest Γ also stand for the longer waves that the mesh misses, so their shares, and those of the lowest frequencies, depend on the mesh. The four-phonon rates are sampled at random, so the lifetime and share of a mode that is scattered mostly that way can be far off.", "It would be 17% higher without four-phonon scattering, the same with one isotope of each element, and the same by relaxation times, which treat every collision as resisting the flow. Tunnelling between modes gives 76% of it, or 0.63 W/(m K), which is left out of the shares of the heat above. In grains of 100 nm, whose walls scatter every phonon, it is 0.82 W/(m K), or 100% as much. That includes 0.63 W/(m K) of tunnelling, which was calculated again with the walls' scattering added to the modes' widths. Of the heat in those grains, tunnelling aside, half is carried below 86 cm⁻¹ and nine tenths below 513, and the lowest three branches carry 47%. With tunnelling, the conductivity within such a grain is 0.78 W/(m K) along a, 0.78 along b and 0.89 along c. Tunnelling isn't calculated again for the mean values without four-phonon scattering and with one isotope of each element, but is held at 0.63 W/(m K).", "By the fitted force constants, the lowest optical mode at Γ is 85 cm⁻¹, with 100% of its kinetic energy on F; and the lowest mode of the waves that double the cell, at q = (0, 1/2, 1), is 16 cm⁻¹, moving the atoms mostly perpendicular to c, with 37% of its kinetic energy on F, 33% on Mo and 30% on Sr. Under 40 cm⁻¹ the fit can be off by tens of cm⁻¹, and can hide a weak instability. A mode can be low because its atoms are heavy, so these shares needn't show which atom is held most loosely.", "At 300 K its phonons are strongly damped. Heat then also shifts their frequencies, which is left out, and can change the value by a third or more.", "Its harmonic spectrum, by frozen waves, leaves it unsettled whether any mode is imaginary. The lowest came out at 13i cm⁻¹ at q = (1/3, 1/3, 0).", "The remaining notes are on the crystal's structure and ground state.", "The crystal lies 6 meV per atom above another structure of this formula, one built by analogy with a form of SrCrF₆, in space group C2/m.", "The magnetic order is undecided, since the lowest states are too close to rank with confidence.", "The gap depends on the order: in r²SCAN+U and on the same k-points, another state, with opposed spins and no net moment, has a gap that is 0.08 eV wider."]}, "run_times": {"this_property": ["Drawing of randomly displaced supercells: 1 s on 4 vCPUs (AMD EPYC).", "r²SCAN+U single point, 145 runs (spin-polarised): from 18 s (24 atoms, 18 k-points) to 2.3 min (40 atoms, 12 k-points) on 16 vCPUs (AMD EPYC), summing to 97 min.", "r²SCAN+U single point, 28 runs (24 atoms, 12 k-points, spin-polarised): 39 s to 1.9 min each on 4 vCPUs (AMD EPYC), summing to 26 min.", "r²SCAN+U single point (40 atoms, 12 k-points, spin-polarised): 10 min on 16 vCPUs (AMD EPYC).", "PBEsol+U single point, 4 runs (8 atoms, spin-polarised): from 5 s to 6 s (both of those: 3×3×3 k-mesh, light settings) on 4 vCPUs (AMD EPYC), summing to 23 s.", "PBEsol+U search for the lowest filling of the orbitals, 2 runs (8 atoms, spin-polarised, light settings): 4 s (16 k-points) and 17 s (25 k-points) on 4 vCPUs (AMD EPYC).", "PBEsol+U relaxation, 2 runs (8 atoms, spin-polarised): 19 s (81 k-points, 10 steps) and 34 s (4×4×4 k-mesh, 12 steps) on 4 vCPUs (AMD EPYC).", "PBEsol+U relaxation (8 atoms, 6×6×6 k-mesh, spin-polarised, 2 steps): 11 s on 16 vCPUs (AMD EPYC).", "PBEsol+U single point with band energies, 2 runs (8 atoms, 6×6×6 k-mesh, spin-polarised): 18 s (bands at 40 k-points) and 19 s (bands at 80 k-points) on 4 vCPUs (AMD EPYC).", "PBEsol+U DFPT permittivity and Born charges with their ground state (8 atoms, 98 k-points, further k-points of its own for the field's response, spin-polarised): 27 s on 16 vCPUs (AMD EPYC).", "phono3py and FourPhonon, phonon Boltzmann transport with three-phonon scattering and randomly sampled four-phonon processes, after a fit of force constants to given forces (8 atoms, 1,089 three-phonon q-points): 5.0 min on 16 vCPUs (AMD EPYC).", "Together these used 32 vCPU-hours."]}}